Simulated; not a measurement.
{"formula": "CsF", "space_group": "Fm-3m", "property": "an insulator's gap by self-consistent GW, with excitons in the screening", "method": {"name": "QSGW with the vertex, starting from the crystal as relaxed in r²SCAN", "program": "VASP 6.6.1; our DFT code", "as_run": ["QSGW with the vertex, by VASP on top of our DFT code's G₀W₀, on the structure that r²SCAN relaxed in our DFT code, without spin–orbit coupling or phonons. Starting from HSE06, the levels and orbitals are iterated in both G and the screening, first plainly and then with the attraction between electrons and holes in the screening."], "by_quantity": ["band gap, least direct gap: QSGW with the vertex"], "in_general": "Quasiparticle self-consistent GW, with a vertex that adds the attraction between electrons and holes to its screening, and so removes most of plain QSGW's excess. A like method missed measured gaps by 0.3 eV on average over 101 crystals (Großmann and colleagues, 2025). Spin–orbit coupling and phonons, which both narrow gaps, are left out. Our DFT code calculates the first step and VASP the further cycles. Our own scripts extrapolate the first step in plane waves and k-points, add the cycles' change, corrected for their coarse mesh, and interpolate onto denser bands.", "caveats": ["The vertex's step is from 27 k-points, with 8 filled bands and 46 empty ones. The numerical error is about ±0.30 eV, its largest part from the vertex's bands and cycles."]}, "notes": ["QSGW with the vertex, by VASP on top of our DFT code's G₀W₀, on the structure that r²SCAN relaxed in our DFT code, without spin–orbit coupling or phonons. Starting from HSE06, the levels and orbitals are iterated in both G and the screening, first plainly and then with the attraction between electrons and holes in the screening.", "The attraction between electrons and holes makes the electrons screen more strongly, and that is what narrows the gap."], "values": {"band_gap_by_QSGW_with_the_vertex_in_eV": 10.03, "least_direct_gap_by_QSGW_with_the_vertex_in_eV": 10.46}, "structure": {"cell": {"a": 6.012}, "sites": [["Cs", "4a", 0, 0, 0], ["F", "4b", 0.5, 0.5, 0.5]], "relaxed_in": "r²SCAN", "starting_structure": "a measured one from the Crystallography Open Database"}, "notes_on_the_results": {"notes": ["Band gap by QSGW with the vertex: 10.03 eV, indirect, from X to Γ. The least direct gap is 10.46 eV, at X.", "Between the two edge states HSE06 gives a gap of 7.26 eV, one step of GW from it gives 9.55, QSGW gives 11.23 and QSGW with the vertex gives 10.03."], "on_the_method": {"uncertainty_of_the_calculation": {"band gap": "0.3 eV"}}}, "run_times": {"this_calculation": ["Our DFT code, G₀W₀@HSE06 quasiparticle energies with their ground state, 2 runs (2 atoms, 131 bands, 100 eV screening cutoff): 21 s (4×4×4 k-mesh) and 34 s (128 k-points) on 4 vCPUs (Intel Xeon).", "Our DFT code, G₀W₀@r²SCAN quasiparticle energies with their ground state, 4 runs (2 atoms, 2×2×2 k-mesh): from 3 s (131 bands, 100 eV screening cutoff) to 5.7 min (1,821 bands, 600 eV screening cutoff) on 4 vCPUs (Intel Xeon), summing to 7.0 min.", "Our DFT code, r²SCAN single point with band energies (2 atoms, 6×6×6 k-mesh, bands at 3 k-points): 2 s on 4 vCPUs (Intel Xeon)."]}}